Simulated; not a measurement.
{"formula": "Rb2Pt3S4", "space_group": "Fmmm", "property": "point defect", "of": {"defect": "interstitial H"}, "method": {"name": "DD-RSH-CAM supercell at one k-point, with the atoms held where r²SCAN+rVV10 left them after a search in PBEsol, and corrected for its size", "program": "VASP 6.6.1, with our DFT code for the band gap and the permittivities, and pydefect 0.10.1 for the correction"}, "notes": ["Charges from +1 to −1 were calculated, in a supercell of 54 atoms whose images lie 10.9 Å apart. There, at one mean-value k-point, away from Γ, VASP relaxed ten defect structures with PBEsol, and then, with r²SCAN+rVV10, the best at each charge that the defect held. A relaxation stops, often at its first step in the second functional, once it is predicted to gain under 4 meV more in the first or 8 meV in the second, and that gain is counted. One that runs out of steps may have up to 50 meV left. The size correction (after Kumagai and Oba) uses a static permittivity of 6.9 to 10.1 by axis.", "Only its likeliest places were calculated, so a lower one may have been missed. Only the nearest neighbours are listed, so longer bonds may be left out.", "The remaining notes are on the crystal's structure and ground state.", "The gap in r²SCAN+rVV10 is typically 20 to 30% too narrow, by our tests."], "caution": "Some of these results are doubtful; see the notes after them.", "values": {"host_band_gap_eV": 3.03, "stable_charges": [1, 0, -1], "transition_levels": [{"charges": "+1/0", "above_valence_band_eV": 2.0, "below_conduction_band_eV": 1.04}, {"charges": "0/-1", "above_valence_band_eV": 2.72, "below_conduction_band_eV": 0.32}]}, "structure": {"cell": {"a": 6.344, "b": 10.894, "c": 12.715}, "sites": [["Rb", "8i", 0, 0, 0.3479], ["Pt", "4a", 0, 0, 0], ["Pt", "8e", 0.25, 0.25, 0], ["S", "16m", 0, 0.1671, 0.1172]], "relaxed_in": "r²SCAN+rVV10", "starting_structure": "a measured one from the Crystallography Open Database"}, "ground_state": {"method": "r²SCAN+rVV10", "program": "our DFT code", "energy_above_hull_meV_per_atom": 16, "magnetic_order": "none"}, "notes_on_the_results": {"notes": ["VASP then ran DD-RSH-CAM on three of the defect's structures and on the perfect cell, with the atoms held. Those are the states that were stable in r²SCAN or might become so, and the hybrid hasn't tested any other charge. The valence-band top is the perfect cell's highest level, moved by r²SCAN's step from its k-point to the true top, and the gap of 3.0 eV is DD-RSH-CAM's by our DFT code. These values leave out spin–orbit coupling, which narrows the ground state's gap by 0.02 eV. DD-RSH-CAM's share of exact exchange falls from 100% at short range to 17% at long range, which is the inverse of the crystal's electronic permittivity, and is half way between at 0.4 Å. Where a band edge is made of d levels whose shell isn't full, DD-RSH-CAM's gap can be far too wide: by 1 to 3 eV in the monoxides from MnO to NiO (Liu et al., 2020, J. Phys.: Condens. Matter 32, 015502). In our tests it is 0.7 eV too wide in TiO₂, whose shell is empty, and in LiCoO₂, whose cobalt has no moment, it is 6.5 eV where HSE06 gives 4.2.", "As the Fermi level rises through the gap, the defect's charge goes from +1 to 0, then −1. (+1/0) lies 2.00 eV above the valence-band top and 1.04 eV below the conduction-band bottom. (0/−1) lies 2.72 eV above the valence-band top and 0.32 eV below the conduction-band bottom.", "Counting from the valence-band top, the study from r²SCAN+rVV10's energies, in HSE06's gap of 2.4 eV, has (+1/0) at 1.50 eV; (0/−1) at 2.28 eV. That puts (+1/0) 0.87 eV and (0/−1) 0.09 eV below HSE06's conduction-band bottom.", "At a charge of +1, it has 2 Pt at 1.72 Å. At a charge of 0, with one unpaired electron and 54% of the atoms' spin on one Pt, it has 2 Pt at 1.64 to 1.76 Å. At a charge of −1, it has 4 S at 2.50 to 2.53 Å.", "Another form of this crystal is 1 meV per atom lower, so this one may be unstable to a distortion that this supercell can't hold."], "on_the_method": {"known_error": "This sort of defect wasn't checked systematically, but donors' levels deeper than 0.1 eV were 0.4 eV from measured ones on average, and anion vacancies' 0.2 eV."}}, "run_times": {"this_property": ["Our DFT code, r²SCAN DFPT permittivity and Born charges with their ground state (9 atoms, 105 k-points, further k-points of its own for the field's response): 19 s on 16 vCPUs (AMD EPYC).", "Our DFT code, RPA@r²SCAN dielectric matrix at one q-point with its ground state (9 atoms, 3 k-points, 916 empty bands, 150 eV screening cutoff): 20 s on 16 vCPUs (Intel Xeon).", "Our DFT code, DD-RSH-CAM single point (9 atoms, 45 k-points): 37 s on 16 vCPUs (Intel Xeon).", "Our DFT code, DD-RSH-CAM's screened stand-in single point with band energies (9 atoms, 45 k-points, bands at 6 k-points): 48 s on 16 vCPUs (AMD EPYC).", "Our DFT code, r²SCAN single point, 2 runs (9 atoms): 6 s (45 k-points) and 10 s (180 k-points) on 4 vCPUs (AMD EPYC).", "Our DFT code, r²SCAN single point with band energies, 3 runs (9 atoms, 45 k-points): from 6 s (bands at 15 k-points) to 13 s (bands at 60 k-points) on 4 vCPUs (AMD EPYC), summing to 27 s.", "Our DFT code, HSE06 single point with band energies (9 atoms, 45 k-points, bands at 6 k-points): 73 s on 16 vCPUs (Intel Xeon).", "Our DFT code, r²SCAN single point with band energies (9 atoms, 5×5×5 k-mesh, bands at 4 k-points): 12 s on 4 vCPUs (Intel Xeon).", "Our DFT code, r²SCAN DFPT Γ-point phonons, permittivity and Born charges with their ground state (9 atoms, 105 k-points, further k-points of its own for the field's response): 27 s on 16 vCPUs (AMD EPYC).", "pydefect, finite-size charge corrections, 12 runs: 2 to 3 s each on 4 vCPUs (AMD EPYC), summing to 34 s.", "Its runs, timed or not, include those on the perfect crystal, and the semilocal search for the defect's structures."]}}